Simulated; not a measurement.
{"formula": "C6H8N2O6", "space_group": "C2/c", "property": "effective masses", "method": {"name": "r²SCAN+rVV10 without spin–orbit coupling or phonons, as the bare bands' conductivity masses, averaged over each edge's carriers at 300 K", "program": "The DFT code and BoltzTraP2 26.3.1"}, "notes": ["A carrier's mass is the harmonic mean over directions.", "The distance to the next band is the least at one k-point, among the states within 0.1 eV of the edge.", "Values are capped at 50 mₑ. A heavier mass is only rough, and the interpolation's noise can make it far too light.", "Coordinates of k are in the reciprocal axes of the conventional cell.", "The remaining notes are on the crystal's structure and ground state.", "In a crystal of molecules, the gap in r²SCAN+rVV10 was typically 35 to 45% narrower than by G₀W₀ in our tests."], "structure": {"cell": {"a": 5.251, "b": 12.82, "c": 11.351, "beta": 99.64}, "sites": [["C", "8f", 0.0858, 0.0487, 0.2089], ["C", "8f", 0.0984, 0.2271, 0.216], ["C", "8f", 0.1516, 0.0461, 0.6428], ["H", "8f", 0.0527, 0.2488, 0.5438], ["H", "8f", 0.0731, 0.3485, 0.9123], ["H", "8f", 0.096, 0.3985, 0.4464], ["H", "8f", 0.187, 0.2982, 0.191], ["O", "8f", 0.0058, 0.1163, 0.8839], ["O", "8f", 0.0646, 0.3246, 0.544], ["O", "8f", 0.1198, 0.4582, 0.3879], ["N", "8f", 0.1822, 0.1383, 0.1763]], "relaxed_in": "r²SCAN+rVV10", "starting_structure": "a measured one from the Crystallography Open Database"}, "values": {"electron_mass_mₑ": 5.3, "electron_masses_by_direction_mₑ": {"along b": 3.8, "at 5° from the normal to the bc plane": 6.3, "at 5° from c": 7.1}, "electron_density_of_states_mass_mₑ": 7.4, "effective_density_of_conduction_states_at_300_K_per_cm3": 5.1e+20, "conduction_bottom_at": "near k = (0.31, 0, −0.12)", "distance_to_the_next_conduction_band_eV": 0.0, "hole_mass_mₑ": 16, "hole_masses_by_direction_mₑ": {"at 7° from [10−1]": 7.1, "along b": 29, "at 29° from the normal to the bc plane": "over 50"}, "hole_density_of_states_mass_mₑ": 23, "effective_density_of_valence_states_at_300_K_per_cm3": 2.7e+21, "valence_top_at": "zone-boundary point k = (0.5, 0.5, −0.5)", "distance_to_the_next_valence_band_eV": 0.0}, "ground_state": {"method": "r²SCAN+rVV10", "program": "dft", "energy_above_hull_meV_per_atom": 180, "magnetic_order": "none"}, "notes_on_the_results": {"notes": ["Holes, whose edge lies at the zone-boundary point k = (0.5, 0.5, −0.5): 7.14 mₑ at 7° from [10−1], 28.9 along b and 110 at 29° from the normal to the bc plane, with a harmonic mean of 16.3. Their density-of-states mass, with all bands and valleys, is 22.5 mₑ. At the edge's own wavevector, the next band lies 0.11 eV lower. Among the states within 0.1 eV of the edge, that vertical distance falls to zero.", "The remaining notes are on the crystal's structure and ground state.", "Its volume ends 7% smaller than in the measured structure from which it began. The calculation leaves out thermal and zero-point expansion.", "Another structure of this formula, in space group P-1, made of separate C₆H₄O₄N₂ and H₂O groups whose atoms are bonded differently, lies 16 meV per atom below the crystal."], "on_the_method": {"known_error": "We have no test on crystals of molecules or on bands as narrow as its electrons' and holes', whose masses depend strongly on the functional, and whose real carriers often hop as small polarons."}}, "run_times": {"this_property": ["r²SCAN+rVV10 single point with band energies, 6 runs (44 atoms, 30 k-points): from 7 s (bands at 1 k-point) to 57 s (bands at 286 k-points) on 16 vCPUs, summing to 2.9 min.", "BoltzTraP2, band interpolation and Boltzmann transport (44 atoms, 8 bands, 522 irreducible k-points): 5 s on 4 vCPUs (AMD EPYC).", "Together these used 47 vCPU-minutes."]}}